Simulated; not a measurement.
{"formula": "MgZrZn2", "space_group": "P4/mmm", "property": "orbital make-up of the electronic states", "method": {"name": "r²SCAN, with Löwdin's projections of the states", "program": "our DFT code", "known_error": "In our tests on 61 crystals, our DFT code and VASP agreed within 0.05 eV on a centre and 1 point on a share nine times in ten, but another choice of orbitals often changes a share by 10 to 60% of itself, and typically moves a centre by 0.1 eV, or by 0.3 for an early metal's d and 0.7 for a metal's p."}, "notes": ["Our DFT code projects the states on free atoms' orbitals, made orthogonal by Löwdin's method, and our own script averages over energy, so counts and shares are approximate.", "A shell's centre is the mean energy of the middle 80% of its filled states, over all its element's atoms, and its marks are the means around their 10% and 90% points. Its count includes its share of the bonds, so a formally empty shell has one too.", "In our tests against measurement (in arXiv:1505.05245 and arXiv:2007.11150), r²SCAN put the d states of Zn and Cd 1.6 to 3.2 eV too high.", "Energies are from the Fermi level, and states are counted down to −17 eV. A shell may have gaps between its marks, so its centre is a mean and needn't be a level. Weight in a distant band can pull a mark far out, and the centre too.", "Densities of states are of both spins, and are converged to about 5%, except beside narrow peaks and in dips. Those at the Fermi level are averaged over about 0.1 eV, so beside a steep edge they take in its tail.", "The rest of the states lies in shells that aren't named, such as most elements' outer s, or in no orbital, as between the atoms. Most metals' empty p shells aren't projected on, so their neighbours' counts and shares take in part of that weight."], "caution": "The crystal's structure or ground state is in some doubt; see the notes after the results.", "structure": {"cell": {"a": 4.476, "c": 3.558}, "sites": [["Mg", "1a", 0, 0, 0], ["Zr", "1c", 0.5, 0.5, 0], ["Zn", "2e", 0, 0.5, 0.5]], "relaxed_in": "r²SCAN", "starting_structure": "a calculated one from the Alexandria database"}, "values": {"filled_shells": {"Zr 4d": {"electrons_per_atom": 3.9, "centre_eV": -1.67, "lower_mark_eV": -4.9, "upper_mark_eV": -0.4}, "Zn 3d": {"electrons_per_atom": 9.9, "centre_eV": -7.28, "lower_mark_eV": -7.5, "upper_mark_eV": -7.1}}, "states_at_the_fermi_level_per_eV_per_atom": 0.38, "mean_states_per_eV_per_atom_in_ranges_from_the_fermi_level": {"−1.5 to 0 eV": 0.61, "−0.3 to 0 eV": 0.37, "0 to 0.3 eV": 0.41, "0 to 1.5 eV": 0.44}, "shares_at_the_fermi_level_percent": {"Zr 4d": 69, "Zn 3d": 2, "the rest": 29}, "states_at_the_fermi_level_per_eV_per_atom_of_its_element": {"Zr 4d": 1.04, "Zn 3d": 0.012}}, "ground_state": {"method": "r²SCAN", "program": "our DFT code", "energy_above_hull_meV_per_atom": 36, "magnetic_order": "none"}, "notes_on_the_results": {"notes": ["Within 1.5 eV of the Fermi level the density of states, per eV and atom and averaged over about 0.1 eV, is highest (0.86) at −0.80 eV. It stays above half of that from −1.73 to −0.43 eV, which reaches beyond those 1.5 eV. Within 1.5 eV of the Fermi level it is lowest (0.36) at −0.25 eV.", "The remaining notes are on the crystal's structure and ground state.", "Learned potentials relaxed some other structures of this formula and put them higher, and DFT didn't calculate them, so one may still be lower."]}, "run_times": {"this_property": ["Our DFT code, r²SCAN single point with density of states (4 atoms, 640 k-points, 4,050-point k-mesh for the density of states): 17 s on 4 vCPUs (AMD EPYC)."]}}